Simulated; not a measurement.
{"formula": "C15H21NO3", "space_group": "P2_1", "property": "effective masses", "method": {"name": "r²SCAN+rVV10 without spin–orbit coupling or phonons, as the bare bands' conductivity masses, averaged over each edge's carriers at 300 K", "program": "The DFT code and BoltzTraP2 26.3.1"}, "notes": ["A carrier's mass is the harmonic mean over directions.", "The distance to the next band is the least at one k-point, among the states within 0.1 eV of the edge.", "A density-of-states mass gives the effective density of states at 300 K, and can lie under the conductivity mass where a band isn't parabolic.", "Values are capped at 50 mₑ. A heavier mass is only rough, and the interpolation's noise can make it far too light.", "Coordinates of k are in the reciprocal axes of the conventional cell.", "The remaining notes are on the crystal's structure and ground state.", "In a crystal of molecules, the gap in r²SCAN+rVV10 was typically 35 to 45% narrower than by G₀W₀ in our tests."], "caution": "Some of these results are doubtful; see the notes after them.", "structure": {"cell": {"a": 9.224, "b": 4.889, "c": 14.245, "beta": 95.91}, "sites": [["C", "2a", 0.0035, 0, 0.0915], ["C", "2a", 0.0168, 0.778, 0.2341], ["C", "2a", 0.027, 0.4317, 0.3644], ["C", "2a", 0.0996, 0.5808, 0.2997], ["C", "2a", 0.1035, 0.2505, 0.4262], ["C", "2a", 0.1462, 0.2175, 0.7757], ["C", "2a", 0.1609, 0.4713, 0.9184], ["C", "2a", 0.1893, 0.1848, 0.6761], ["C", "2a", 0.2491, 0.5489, 0.3], ["C", "2a", 0.2531, 0.217, 0.4255], ["C", "2a", 0.3264, 0.3696, 0.3625], ["C", "2a", 0.3787, 0.4132, 0.8427], ["C", "2a", 0.3783, 0.1453, 0.1263], ["C", "2a", 0.4482, 0.6483, 0.591], ["C", "2a", 0.4573, 0.6805, 0.8681], ["H", "2a", 0.0371, 0.1948, 0.1258], ["H", "2a", 0.0307, 0.9856, 0.264], ["H", "2a", 0.0423, -0.006, 0.0217], ["H", "2a", 0.0449, 0.1331, 0.4746], ["H", "2a", 0.1579, 0.368, 0.6343], ["H", "2a", 0.1652, 0.0199, 0.813], ["H", "2a", 0.1915, 0.291, 0.9627], ["H", "2a", 0.2085, 0.6506, 0.9558], ["H", "2a", 0.3053, 0.1476, 0.6742], ["H", "2a", 0.3065, 0.6613, 0.2497], ["H", "2a", 0.3093, 0.0729, 0.4741], ["H", "2a", 0.3214, 0.3366, 0.1078], ["H", "2a", 0.3353, 0.6693, 0.6057], ["H", "2a", 0.3396, -0.0086, 0.0739], ["H", "2a", 0.3445, 0.0795, 0.194], ["H", "2a", 0.4094, 0.2587, 0.8979], ["H", "2a", 0.4182, 0.3367, 0.7779], ["H", "2a", 0.4217, 0.8316, 0.8141], ["H", "2a", 0.4271, 0.7593, 0.9354], ["H", "2a", 0.4545, 0.6693, 0.515], ["H", "2a", 0.4903, 0.4466, 0.6138], ["O", "2a", 0.0717, 0.7791, 0.1445], ["O", "2a", 0.1202, 0.9495, 0.6315], ["O", "2a", 0.4736, 0.3595, 0.3573], ["N", "2a", 0.2202, 0.4446, 0.8274]], "relaxed_in": "r²SCAN+rVV10", "starting_structure": "a measured one from the Crystallography Open Database"}, "values": {"electron_mass_mₑ": 3.0, "electron_masses_by_direction_mₑ": {"along b": 1.1, "along a": 15, "normal to the ab plane": "over 50"}, "electron_density_of_states_mass_mₑ": 3.6, "effective_density_of_conduction_states_at_300_K_per_cm3": 1.7e+20, "conduction_bottom_at": "zone-boundary point k = (0.5, 0, 0)", "distance_to_the_next_conduction_band_eV": 0.16, "hole_mass_mₑ": "over 50", "hole_masses_by_direction_mₑ": {"along b": 25, "along a": "over 50", "normal to the ab plane": "over 50"}, "hole_density_of_states_mass_mₑ": 23, "effective_density_of_valence_states_at_300_K_per_cm3": 2.7e+21, "valence_top_at": "zone-boundary point k = (0, 0.5, 0)", "distance_to_the_next_valence_band_eV": 0.0}, "ground_state": {"method": "r²SCAN+rVV10", "program": "dft", "energy_above_hull_meV_per_atom": 184, "magnetic_order": "none"}, "notes_on_the_results": {"notes": ["Electrons, whose edge lies at the zone-boundary point k = (0.5, 0, 0): 1.08 mₑ along b, 14.7 along a and 170 normal to the ab plane, with a harmonic mean of 2.99. Their density-of-states mass, with all bands and valleys, is 3.63 mₑ. At the edge's own wavevector, the next band lies 0.24 eV higher. Among the states within 0.1 eV of the edge, that vertical distance falls to about 0.16 eV.", "Holes, whose edge lies at the zone-boundary point k = (0, 0.5, 0): 24.8 mₑ along b, 130 along a and 2400 normal to the ab plane, with a harmonic mean of 62. Their density-of-states mass, with all bands and valleys, is 22.7 mₑ. Two bands meet at the edge, to within 5 meV.", "HSE06 puts the valence top at zone-boundary point k = (0.5, 0, 0), so the holes' masses may differ from these."], "on_the_method": {"known_error": "We have no test on crystals of molecules or on bands as narrow as its holes', whose masses depend strongly on the functional, and whose real carriers often hop as small polarons."}}, "run_times": {"this_property": ["r²SCAN+rVV10 single point with band energies, 6 runs (80 atoms, 16 k-points): from 9 s (bands at 1 k-point) to 2.1 min (bands at 320 k-points) on 16 vCPUs (AMD EPYC), summing to 6.8 min.", "BoltzTraP2, band interpolation and Boltzmann transport (80 atoms, 6 bands, 427 irreducible k-points): 4 s on 4 vCPUs (AMD EPYC).", "Together these used 1.8 vCPU-hours."]}}